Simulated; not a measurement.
{"formula": "IrP2", "space_group": "P2_1/c", "property": "Seebeck coefficient against doping and temperature", "of": {"carriers": "electrons"}, "method": {"name": "Boltzmann equation at a constant relaxation time, on r²SCAN's bands with spin–orbit coupling", "program": "The DFT code and BoltzTraP2 26.3.1", "known_error": "In our tests on 18 doped crystals with gaps under 1 eV in r²SCAN, it missed 76 measured coefficients by 24 μV/K in the median, and nine in ten by under 100."}, "notes": ["BoltzTraP2 interpolated the bands from 534 k-points that symmetry leaves distinct, and misses further points near the edges by about 1 meV.", "Each mass is that of one parabolic band with as many electrons and the same conductivity or Seebeck coefficient. Those are of the electrons alone, and count the undoped crystal's own among them.", "The values without an axis are for grains of all orientations side by side. In so low a symmetry the axes are the conductivity's principal ones, which are found anew at each doping and temperature.", "While one sign of carrier conducts, the coefficient depends on how the relaxation time changes with energy, and not on its length. The second set of values has scattering in proportion to the density of states, which in doped crystals missed measurements by more, nearly always falling short, and sometimes had the wrong sign.", "The highest power factor is sought among the dopings of 10¹⁷ to 10²¹ per cm³ that give the coefficient the carriers' own sign, and leave the Fermi level within 0.5 eV of the gap.", "Doping only moves the Fermi level in the static crystal's bands, which is crude at 10²¹ per cm³. Phonon drag and polarons are left out, and whether the crystal can be so doped or so heated isn't calculated."], "caution": "Some of these results are doubtful; see the notes after them.", "values": {"net_doping_per_cm3": [1e+18, 1e+19, 1e+20, 1e+21], "seebeck_coefficient_microvolt_per_K": {"300 K": [-481, -286, -115, -32], "600 K": [-563, -376, -189, -65], "900 K": [13, -394, -242, -97]}, "seebeck_coefficient_with_scattering_by_density_of_states_microvolt_per_K": {"300 K": [-429, -236, -77, -8], "600 K": [-510, -321, -138, -18], "900 K": [-132, -349, -181, -33]}, "seebeck_coefficient_by_axis_microvolt_per_K": {"best conducting": {"300 K": [-479, -284, -113, -32], "600 K": [-567, -373, -186, -65], "900 K": [-201, -414, -240, -99]}, "second": {"300 K": [-484, -289, -118, -30], "600 K": [-558, -381, -193, -62], "900 K": [131, -371, -245, -95]}, "third": {"300 K": [-483, -288, -117, -34], "600 K": [-559, -379, -193, -67], "900 K": [173, -372, -245, -95]}}, "conductivity_over_relaxation_time_1e18_per_ohm_m_s": {"300 K": [0.033, 0.33, 3.1, 23], "600 K": [0.03, 0.3, 2.9, 23], "900 K": [0.1, 0.29, 2.7, 22]}, "conductivity_over_relaxation_time_by_axis_1e18_per_ohm_m_s": {"best conducting": {"300 K": [0.055, 0.55, 5.1, 37], "600 K": [0.05, 0.49, 4.7, 36], "900 K": [0.12, 0.46, 4.3, 34]}, "second": {"300 K": [0.023, 0.22, 2.2, 17], "600 K": [0.022, 0.21, 2.1, 16], "900 K": [0.096, 0.21, 2.0, 16]}, "third": {"300 K": [0.021, 0.21, 2.0, 16], "600 K": [0.02, 0.2, 1.9, 15], "900 K": [0.087, 0.19, 1.8, 15]}}, "undoped_seebeck_coefficient_microvolt_per_K": {"600 K": 272, "900 K": 206}, "undoped_seebeck_coefficient_with_scattering_by_density_of_states_microvolt_per_K": {"600 K": 140, "900 K": 28}, "undoped_seebeck_coefficient_by_axis_microvolt_per_K": {"best conducting": {"600 K": 481, "900 K": 262}, "second": {"600 K": 463, "900 K": 3}, "third": {"600 K": -208, "900 K": 342}}, "undoped_conductivity_over_relaxation_time_1e18_per_ohm_m_s": {"600 K": 0.0049, "900 K": 0.1}, "undoped_conductivity_over_relaxation_time_by_axis_1e18_per_ohm_m_s": {"best conducting": {"600 K": 0.0057, "900 K": 0.12}, "second": {"600 K": 0.0048, "900 K": 0.098}, "third": {"600 K": 0.0044, "900 K": 0.098}}, "undoped_carriers_of_each_sign_per_cm3": {"600 K": 5.8e+16, "900 K": 1.4e+18}, "fermi_level_above_the_conduction_band_bottom_eV": {"300 K": [-0.08, -0.02, 0.08, 0.33], "600 K": [-0.22, -0.1, 0.05, 0.32], "900 K": [-0.33, -0.2, 0.0, 0.3]}, "conductivity_mass_in_electron_masses": {"300 K": [0.86, 0.86, 0.91, 1.2], "600 K": [0.93, 0.94, 0.97, 1.2], "900 K": [1.0, 1.0, 1.1, 1.3]}, "seebeck_mass_in_electron_masses": {"300 K": [0.91, 0.91, 0.92, 1.1], "600 K": [0.93, 0.93, 0.94, 1.1], "900 K": [0.97, 0.97, 0.99, 1.2]}, "highest_power_factor_over_relaxation_time_1e10_W_per_m_K2_s": {"300 K": 4.2, "600 K": 11, "900 K": 21}, "doping_at_that_power_factor_per_cm3": {"300 K": 7e+19, "600 K": 2e+20, "900 K": 6e+20}, "seebeck_coefficient_at_that_power_factor_microvolt_per_K": {"300 K": -134, "600 K": -136, "900 K": -122}, "gap_of_these_bands_eV": 0.74}, "structure": {"cell": {"a": 5.771, "b": 5.806, "c": 5.87, "beta": 111.32}, "sites": [["Ir", "4e", 0.2278, 0.0011, 0.2085], ["P", "4e", 0.1654, 0.1235, 0.8119], ["P", "4e", 0.3422, 0.6183, 0.1298]], "relaxed_in": "r²SCAN", "starting_structure": "a calculated one from the Materials Project"}, "ground_state": {"method": "r²SCAN", "program": "dft", "energy_above_hull_meV_per_atom": 0, "magnetic_order": "none"}, "notes_on_the_results": {"notes": ["The undoped crystal's own electrons and holes change the coefficient by 10 μV/K or more up to 10¹⁸ per cm³ at 600 K and up to 10¹⁹ at 900 K, and the second set's often at heavier doping and lower temperature too. Those values, of which some even have their sign reversed, hang on the gap, and on giving electrons and holes the same relaxation time. r²SCAN usually makes a gap too narrow. HSE06 gives these bands a gap of 1.17 eV.", "The bands have a gap of 0.74 eV, against a gap of 0.74 eV without spin–orbit coupling.", "Within 0.3 eV of their bottom, the conduction bands have minima at Γ (one valley).", "The undoped values hang on the gap, and the coefficient above all on the assumption that electrons and holes have the same relaxation time. At 600 K they hold only for a perfect crystal, since a real one's defects can outnumber so few carriers. At 300 K the gap is too wide for the sums to give them.", "The remaining notes are on the crystal's structure and ground state.", "At its size, the gap in r²SCAN is typically 20 to 40% too narrow, by our tests, and can be under half the real one."]}, "run_times": {"this_property": ["r²SCAN+SOC single point with band energies, 3 runs (12 atoms, 96 k-points): from 22 s (bands at 78 k-points) to 48 s (bands at 236 k-points) on 16 vCPUs (AMD EPYC), summing to 1.8 min.", "BoltzTraP2, band interpolation and Boltzmann transport (12 atoms, 6 bands, 534 irreducible k-points): 10 s on 4 vCPUs (AMD EPYC).", "BoltzTraP2, band interpolation and search for valleys (12 atoms, 6 bands, 534 irreducible k-points): 6 s on 4 vCPUs (AMD EPYC).", "Together these used 29 vCPU-minutes."]}}